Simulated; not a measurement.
{"formula": "Y6Ir5Cu", "space_group": "Immm", "property": "optical response and colour of a metal", "method": {"name": "r²SCAN", "program": "dft", "known_error": "In our tests on 21 metals, its reflectance near 633 nm missed the measured one by 4 percentage points in the median, but by 19 to 28 in copper, TiN and AuAl₂, and in an earlier test by 38 in VN."}, "notes": ["The spectrum is that of independent particles, without local fields or spin–orbit coupling. The free electrons' damping isn't calculated, but taken as 0.1 eV. The transitions between bands are smeared by 0.1 eV, and their lifetimes, which would smooth peaks and dips, are left out.", "A reflectance is a flat surface's at normal incidence, and the colour is that of its mirror reflection in daylight. They and ε are means over polarisations. The film is free-standing and has that mean ε, and the sunlight is AM1.5G. The sphere is far smaller than the wavelength, and a value for a range is a mean over photon energy.", "The lowest plasmon is taken as the first energy at which ε₁ rises through zero with an ε₂ under 2, or under 5 if that zero is sharp. The strongest peak of energy loss can lie far higher. Over 8 eV ε₁ often grazes zero, so the plasmon can be many eV wide, and another zero could have counted. Its energy hasn't been tested against measurement."], "structure": {"cell": {"a": 4.874, "b": 6.732, "c": 14.651}, "sites": [["Y", "4g", 0, 0.248, 0], ["Y", "8l", 0, 0.2507, 0.3322], ["Ir", "2b", 0, 0.5, 0.5], ["Ir", "4i", 0, 0, 0.1664], ["Ir", "4j", 0.5, 0, 0.3346], ["Cu", "2c", 0.5, 0.5, 0]], "relaxed_in": "r²SCAN", "starting_structure": "a calculated one from the Alexandria database"}, "values": {"unscreened_plasma_energy_of_free_electrons_eV": 4.24, "least_unscreened_plasma_energy_over_polarisations_eV": 3.71, "polarisation_of_plasmon_and_onset": "along c", "lowest_plasmon_eV": 11.01, "interband_onset_eV": null, "reflectance_percent": {"450 nm": 35, "550 nm": 49, "633 nm": 60, "650 nm": 61}, "permittivity_at_633_nm": {"ε1": -6.8, "ε2": 11}, "interband_ε2": {"0.5 eV": 105, "0.75 eV": 70, "1 eV": 44, "1.25 eV": 27, "1.5 eV": 17, "2 eV": 10, "3 eV": 8.6, "5 eV": 12}, "plasmonic_quality_−ε1/ε2_at_633_nm": 0.63, "colour_CIELAB": {"L*": 75, "a*": 7, "b*": 16, "C*": 17}, "sunlight_absorbed_by_an_opaque_piece_percent": 38, "daylight_through_a_10_nm_film_percent": 44, "width_of_hyperbolic_range_eV": 0.0, "absorption_of_a_small_sphere_in_water_um2_per_um3": {"400 to 700 nm": 24, "700 to 1350 nm": 4.7}, "mean_interband_ε2_from_800_to_2500_nm": 49}, "ground_state": {"method": "r²SCAN", "program": "dft", "energy_above_hull_meV_per_atom": 14, "magnetic_order": "none"}, "notes_on_the_results": {"notes": ["The free electrons' plasma energy is 4.24 eV (4.3 along a, 3.7 along b and 4.6 along c). The plasmon is given for light polarised along c, where the crystal conducts best. That polarisation's ε₁ first rises through zero at 2.51 eV, but with an ε₂ of 7.5 that is too damped to count as a plasmon. The lowest zero that is sharp, or has little loss, is the plasmon at 11.01 eV.", "Up to 8 eV, the mean ε₂ of the transitions between bands has a local peak of 14 at 4.6 eV. For light polarised along c, the ε₂ of the transitions between bands is already over 1 at 0.3 eV, the lowest energy that is looked at, so no onset is given. A clear window, in which it stays under 1 just above the plasmon, is looked for only where the plasmon lies under 5 eV.", "At 633 nm, depending on the polarisation, it reflects 62% along a, 61% along b and 58% along c, a contrast of 4 points.", "Between 0.5 and 5 eV, a small sphere of it in water absorbs with its most prominent peak at 2.36 eV, where its cross-section for each volume is 32 μm² per μm³ and ε is −2.0 + 7.3i for the polarisation that absorbs most. By 5 eV that cross-section has risen further, to 43. The sphere's plasmon needs ε₁ near −3.5 and a small ε₂.", "From 4.67 eV to 4.81 eV, ε₁ is negative for one polarisation and positive for another, and that is the widest of several such stretches. But to count as hyperbolic it has to be larger in size than ε₂ in both, and no such range is 0.05 eV wide. Within that stretch it comes nearest at 4.75 eV, where ε is 0.63 + 13i along a, −0.65 + 14i along b and −0.05 + 14i along c."]}, "run_times": {"this_property": ["r²SCAN single point with independent-particle optics (12 atoms, 243 k-points, 211 bands, k·p interpolation between the k-points): 3.3 min on 4 vCPUs (AMD EPYC)."]}}